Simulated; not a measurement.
{"formula": "Ba6Co6O16F", "space_group": "Cm", "property": "refractive index and optical absorption", "method": {"name": "r²SCAN+U by independent particles, moved to HSE06's gap, without excitons, local fields, phonons or spin–orbit coupling", "program": "dft", "known_error": "We have no test on magnets, and in our tests on 54 other crystals with direct gaps over 1.2 eV, it missed the refractive index measured below the gap by 3% on average."}, "notes": ["The onsets share the error of HSE06's gap. In our tests on 44 magnetic insulators of 3d metals, HSE06 missed the measured gap, mostly an edge of absorption, by 0.7 eV on average, and was usually too wide.", "The remaining notes are on the crystal's structure and ground state.", "In our tests on oxides, the gap in r²SCAN with a U missed measured ones by 0.5 eV on average, and was about as often too wide as too narrow.", "r²SCAN+U can choose the wrong magnetic order, or give one to a crystal that really has none.", "With a U, an order of the d orbitals can distort a crystal far more than it really does."], "caution": "Some of these results are doubtful; see the notes after them.", "structure": {"cell": {"a": 9.903, "b": 5.689, "c": 14.287, "beta": 90.98}, "sites": [["Ba", "2a", 0, 0, 0], ["Ba", "2a", 0.001, 0, 0.678], ["Ba", "2a", 0.0016, 0, 0.3742], ["Ba", "2a", 0.3205, 0, 0.1887], ["Ba", "2a", 0.6649, 0, 0.5333], ["Ba", "2a", 0.6692, 0, 0.8343], ["Co", "2a", 0.3285, 0, 0.6005], ["Co", "2a", 0.331, 0, 0.944], ["Co", "2a", 0.3338, 0, 0.4284], ["Co", "2a", 0.335, 0, 0.7714], ["Co", "2a", 0.668, 0, 0.0675], ["Co", "2a", 0.6725, 0, 0.2997], ["O", "2a", 0.1708, 0, 0.532], ["O", "2a", 0.1889, 0, 0.8544], ["O", "2a", 0.4818, 0, 0.6869], ["O", "2a", 0.4926, 0, 0.0315], ["O", "2a", 0.5044, 0, 0.3401], ["O", "2a", 0.7413, 0, 0.1823], ["O", "4b", 0.252, 0.2378, 0.013], ["O", "4b", 0.2534, 0.2347, 0.3522], ["O", "4b", 0.2621, 0.2209, 0.6889], ["O", "4b", 0.4024, 0.2194, 0.5189], ["O", "4b", 0.4075, 0.2138, 0.8581], ["F", "2a", 0.0553, 0, 0.1845]], "relaxed_in": "r²SCAN+U (U = 2.3 eV on Co)", "starting_structure": "a calculated one from the Materials Project"}, "values": {"refractive_index_at_long_wavelengths": 2.32, "electronic_permittivity": 5.37, "refractive_index_at_589_nm": 2.59, "refractive_index_at_589_nm_by_polarisation": {"at 5° from a": 2.49, "along b": 2.56, "nearly perpendicular to the ab plane": 2.72}, "birefringence_at_long_wavelengths": 0.133, "birefringence_at_589_nm": 0.237, "abbe_number": null, "onset_of_direct_absorption_at_1_per_μm_eV": 2.13, "onset_above_band_gap_eV": 0.2, "onset_of_direct_absorption_at_10_per_μm_eV": 2.9, "direct_absorption_at_589_nm_per_μm": 0.56, "efficiency_of_an_ideal_solar_cell_0.5_μm_thick_by_direct_absorption_percent": 14.3}, "ground_state": {"method": "r²SCAN+U", "program": "dft", "energy_above_hull_meV_per_atom": 13, "magnetic_order": "antiferromagnetic", "kind_of_order_is_decided_in_this_method": false}, "notes_on_the_results": {"notes": ["Every transition is moved up by 1.10 eV, which makes the least direct gap 2.00 eV, as in HSE06. The band gap in HSE06 is 1.93 eV, and without phonons nothing is absorbed between the two.", "The transition across r²SCAN+U's least direct gap is forbidden or nearly so: its Kane energy 2|p|²/m is under 0.01 eV. No transition at that point up to 3.0 eV higher has a mean Kane energy of 1 eV.", "Some polarisation reaches 1 per μm at 2.10 eV, and at 2.49 eV all of them do, a spread of 0.38 eV. The first polarisation lies along c and the last at 8° from a, 82° apart. In between, the strongest absorption falls back to 0.18 per μm, at 2.22 eV.", "Up to 9 eV, the mean ε₂, smoothed by 0.1 eV, has a peak of 5.7 at 3.5 eV.", "Light of 589 nm lies above the direct gap, so the index there is the real part of a complex one, which we haven't tested and which can change fast with the wavelength. The mean index rises by 0.3656 from 656 to 486 nm, for an Abbe number of 4.4, which doesn't count, since the crystal absorbs at or near those wavelengths.", "Sunlight (AM1.5G) offers 16.3 mA/cm² above the band gap of 1.93 eV, of which a film 500 nm thick on a mirror, with no reflection at its front, absorbs 9.7 by direct transitions. With only the radiative loss of a perfect absorber with that gap, a film's efficiency would be 14.3%. That is as uncertain as the absorption near the edge.", "The shift exceeds the gap that it corrects, so the strength of the absorption near the edge is uncertain. Where that absorption is strong, the index is uncertain too, even at long wavelengths. In a magnet one shift for all transitions is crude, and those within an ion's own shell, which colour many such crystals, are missing.", "The remaining notes are on the crystal's structure and ground state.", "The crystal's relaxation began in space group Amm2 with 29 atoms in the primitive cell, and didn't keep that symmetry.", "Started from a learned potential's guess instead, DFT relaxes the crystal into another form, with space group Cm and 13.76 Å³ per atom, which is 7 meV per atom lower, and which the energy above the hull doesn't count."]}, "run_times": {"this_property": ["HSE06 single point with band energies (58 atoms, 8 k-points, bands at 5 k-points, spin-polarised): 3.8 min on 32 vCPUs (Intel Xeon).", "r²SCAN+U single point with independent-particle optics (58 atoms, 48 k-points, 24-point k-mesh for the optics, 557 bands, k·p interpolation between the k-points, spin-polarised): 11 min on 16 vCPUs (Intel Xeon).", "r²SCAN+U single point with independent-particle optics (58 atoms, 48 k-points, 1 k-point for the optics, 194 empty bands, spin-polarised): 36 min on 16 vCPUs (Intel Xeon).", "Together these used 14 vCPU-hours."]}}